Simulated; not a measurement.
{"formula": "Pd8Pt2Sn", "space_group": "C2/m", "property": "Bader charges", "method": {"name": "r²SCAN, with Bader's analysis of the density", "program": "our DFT code", "known_error": "In our tests on over 100 crystals, our DFT code's and VASP's mean charges of an element differed by 0.01 e in the median, and by about 0.3 e at most, in perchlorates, where our DFT code's match a calculation with all the electrons."}, "notes": ["Sites are numbered by element in the order of the structure's list, and are given only where an element's atoms differ by 0.05 e or more.", "A Bader charge is not an oxidation state: in a salt it's usually smaller, and in an alloy it also counts how the atoms share the space.", "Our own script averages the atoms' charges, and gives any maximum of the density on a bond between two like atoms of a non-metal or metalloid to those atoms.", "Electrons between the atoms, as in an electride, count as an atom's unless the density has a maximum there.", "The values leave out spin–orbit coupling."], "values": {"mean_charges_e": {"Pd": -0.07, "Pt": -0.19, "Sn": 0.95}, "charges_of_unlike_sites_e": {"Pd1": -0.04, "Pd2": -0.03, "Pd3": -0.09, "Pd4": -0.12}, "mean_basin_volumes_Å3": {"Pd": 15.0, "Pt": 16.9, "Sn": 14.7}}, "structure": {"cell": {"a": 14.227, "b": 3.96, "c": 6.182, "beta": 104.65}, "sites": [["Pd", "4i", 0.091, 0, 0.4523], ["Pd", "4i", 0.1827, 0, 0.9077], ["Pd", "4i", 0.3637, 0, 0.8195], ["Pd", "4i", 0.4539, 0, 0.2734], ["Pt", "4i", 0.2738, 0, 0.3673], ["Sn", "2a", 0, 0, 0]], "relaxed_in": "r²SCAN", "starting_structure": "a calculated one from the Alexandria database"}, "ground_state": {"method": "r²SCAN", "program": "our DFT code", "energy_above_hull_meV_per_atom": 2, "magnetic_order": "none"}, "run_times": {"this_property": ["Our DFT code, r²SCAN single point with Bader charges (11 atoms, 600 k-points): 24 s on 16 vCPUs (AMD EPYC)."]}}